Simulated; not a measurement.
{"formula": "CsThBS4", "space_group": "P2_1/m", "property": "spin–orbit splittings at the band edges", "method": {"name": "r²SCAN with spin–orbit coupling", "program": "dft", "known_error": "In our tests on 11 semiconductors with no atom heavier than tellurium, r²SCAN's split-off energies were typically 5% under the measured ones (in Carrier and Wei, arXiv:cond-mat/0403409), while its gaps are usually too narrow, and its spin splittings have had only one test against measurement (Sakano et al., arXiv:1205.3005)."}, "notes": ["The bands, and so the gap, were made self-consistent with spin–orbit coupling, with no atom moved.", "The crystal has an inversion, which with time reversal keeps every level twofold, so no band's spins are split.", "Coordinates of k are in the reciprocal axes of the conventional cell.", "The remaining notes are on the crystal's structure and ground state.", "The gap in r²SCAN+rVV10 is typically 20 to 30% too narrow, by our tests."], "values": {"r²SCAN_gap_without_the_coupling_eV": 2.81, "r²SCAN_gap_with_the_coupling_eV": 2.8, "valence_top_at": "Γ", "conduction_bottom_at": "near k = (0.33, 0, −0.17)", "valence_spin_splitting_meV": 0, "valence_spin_splitting_coefficient_α_eV_Å": 0, "conduction_spin_splitting_meV": 0, "conduction_spin_splitting_coefficient_α_eV_Å": 0}, "structure": {"cell": {"a": 5.996, "b": 6.489, "c": 9.158, "beta": 105.02}, "sites": [["Cs", "2e", 0.2394, 0.25, 0.4308], ["Th", "2e", 0.6889, 0.25, 0.9543], ["B", "2e", 0.1465, 0.25, 0.824], ["S", "2e", 0.171, 0.25, 0.0433], ["S", "2e", 0.8399, 0.25, 0.6966], ["S", "4f", 0.3149, 0.0065, 0.7884]], "relaxed_in": "r²SCAN+rVV10", "starting_structure": "a calculated one from the Alexandria database"}, "ground_state": {"method": "r²SCAN+rVV10", "program": "dft", "energy_above_hull_meV_per_atom": 0, "magnetic_order": "none"}, "notes_on_the_results": {"notes": ["Without the coupling, neither edge is a threefold level that lies clear of the other bands, so no split-off energy is given."]}, "run_times": {"this_property": ["r²SCAN single point (14 atoms, 24 k-points): 9 s on 4 vCPUs (Intel Xeon).", "r²SCAN single point (14 atoms, 120 k-points): 8 s on 16 vCPUs (Intel Xeon).", "r²SCAN single point with band energies (14 atoms, 24 k-points, bands at 92 k-points): 12 s on 16 vCPUs (Intel Xeon).", "r²SCAN single point with band energies, 3 runs (14 atoms, 24 k-points): from 14 s (bands at 22 k-points) to 18 s (bands at 30 k-points) on 4 vCPUs (Intel Xeon), summing to 47 s.", "r²SCAN+SOC single point with band energies (14 atoms, 24 k-points, with a search for the band edges over many further k-points): 16 s on 16 vCPUs (Intel Xeon).", "Together these used 13 vCPU-minutes."]}}